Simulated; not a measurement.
{"formula": "Y6InGe2Te3", "space_group": "C2/m", "property": "orbital make-up of the electronic states", "method": {"name": "r²SCAN+rVV10, with Löwdin's projections of the states", "program": "our DFT code", "known_error": "In our tests on 61 crystals, our DFT code and VASP agreed within 0.05 eV on a centre and 1 point on a share nine times in ten, but another choice of orbitals often changes a share by 10 to 60% of itself, and typically moves a centre by 0.1 eV, or by 0.3 for an early metal's d and 0.7 for a metal's p."}, "notes": ["Our DFT code projects the states on free atoms' orbitals, made orthogonal by Löwdin's method, and our own script averages over energy, so counts and shares are approximate.", "A shell's centre is the mean energy of the middle 80% of its filled states, over all its element's atoms, and its marks are the means around their 10% and 90% points. Its count includes its share of the bonds, so a formally empty shell has one too.", "Energies are from the Fermi level, and states are counted down to −17 eV. A shell may have gaps between its marks, so its centre is a mean and needn't be a level. Weight in a distant band can pull a mark far out, and the centre too.", "Densities of states are of both spins, and are converged to about 5%, except beside narrow peaks and in dips. Those at the Fermi level are averaged over about 0.1 eV, so beside a steep edge they take in its tail.", "The rest of the states lies in shells that aren't named, such as most elements' outer s, or in no orbital, as between the atoms. Most metals' empty p shells aren't projected on, so their neighbours' counts and shares take in part of that weight.", "The d shell of Y is wide enough to take in part of the neighbours' states, so its weight in the filled states and at the Fermi level can be too high.", "These states are calculated without spin–orbit coupling, which would split In 5p and Te 5p."], "structure": {"cell": {"a": 18.875, "b": 4.219, "c": 8.749, "beta": 104.58}, "sites": [["Y", "4i", 0.1671, 0, 0.1059], ["Y", "4i", 0.1745, 0, 0.5658], ["Y", "4i", 0.4914, 0, 0.7461], ["In", "2a", 0, 0, 0], ["Ge", "4i", 0.3329, 0, 0.6657], ["Te", "2c", 0, 0, 0.5], ["Te", "4i", 0.3351, 0, 0.1685]], "relaxed_in": "r²SCAN+rVV10", "starting_structure": "a calculated one from the Alexandria database"}, "values": {"filled_shells": {"Y 4d": {"electrons_per_atom": 2.0, "centre_eV": -2.28, "lower_mark_eV": null, "upper_mark_eV": -0.3}, "In 5s": {"electrons_per_atom": 1.3, "centre_eV": -5.3, "lower_mark_eV": -5.9, "upper_mark_eV": -3.6}, "In 5p": {"electrons_per_atom": 2.4, "centre_eV": -0.97, "lower_mark_eV": -3.6, "upper_mark_eV": -0.2}, "Ge 4s": {"electrons_per_atom": 1.4, "centre_eV": -7.88, "lower_mark_eV": -8.2, "upper_mark_eV": -6.9}, "Ge 4p": {"electrons_per_atom": 3.3, "centre_eV": -1.46, "lower_mark_eV": -2.8, "upper_mark_eV": -0.6}, "Te 5s": {"electrons_per_atom": 1.6, "centre_eV": -11.9, "lower_mark_eV": -12.3, "upper_mark_eV": -11.3}, "Te 5p": {"electrons_per_atom": 4.5, "centre_eV": -3.56, "lower_mark_eV": -4.6, "upper_mark_eV": -2.2}}, "states_at_the_fermi_level_per_eV_per_atom": 0.32, "mean_states_per_eV_per_atom_in_ranges_from_the_fermi_level": {"−1.5 to 0 eV": 0.65, "−0.3 to 0 eV": 0.55, "0 to 0.3 eV": 0.25, "0 to 1.5 eV": 0.32}, "shares_at_the_fermi_level_percent": {"Y 4d": 56, "In 5p": 24, "Ge 4p": 11, "Te 5p": 6, "the rest": 3}, "states_at_the_fermi_level_per_eV_per_atom_of_its_element": {"Y 4d": 0.36, "In 5s": 0.004, "In 5p": 0.9, "Ge 4s": 0.003, "Ge 4p": 0.21, "Te 5s": 0.004, "Te 5p": 0.082}}, "ground_state": {"method": "r²SCAN+rVV10", "program": "our DFT code", "energy_above_hull_meV_per_atom": 73, "magnetic_order": "none"}, "notes_on_the_results": {"notes": ["Part of Y 4d lies far down, among the s bands, which pull its lower mark down to −7.3 eV, so that isn't given as a value.", "Within 1.5 eV of the Fermi level the density of states, per eV and atom and averaged over about 0.1 eV, is highest (0.94) at −1.25 eV. It stays above half of that from −1.73 to −0.98 eV, which reaches beyond those 1.5 eV. Within 1.5 eV of the Fermi level it is lowest (0.21) at +0.45 eV."]}, "run_times": {"this_property": ["Our DFT code, r²SCAN+rVV10 single point with density of states (12 atoms, 405 k-points, 2,048-point k-mesh for the density of states): 3.0 min on 16 vCPUs (Intel Xeon)."]}}